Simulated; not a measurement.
{"formula": "Zr3Cu2Al7", "space_group": "R-3m", "property": "optical response and colour of a metal", "method": {"name": "r²SCAN", "program": "dft", "known_error": "In our tests on 21 metals, its reflectance near 633 nm missed the measured one by 4 percentage points in the median, but by 19 to 28 in copper, TiN and AuAl₂, and in an earlier test by 38 in VN."}, "notes": ["The spectrum is that of independent particles, without local fields or spin–orbit coupling. The free electrons' damping isn't calculated, but taken as 0.1 eV. The transitions between bands are smeared by 0.1 eV, and their lifetimes, which would smooth peaks and dips, are left out.", "A reflectance is a flat surface's at normal incidence, and the colour is that of its mirror reflection in daylight. They and ε are means over polarisations. The film is free-standing and has that mean ε, and the sunlight is AM1.5G. The sphere is far smaller than the wavelength, and a value for a range is a mean over photon energy.", "The lowest plasmon is taken as the first energy at which ε₁ rises through zero with an ε₂ under 2, or under 5 if that zero is sharp. The strongest peak of energy loss can lie far higher. Over 8 eV ε₁ often grazes zero, so the plasmon can be many eV wide, and another zero could have counted. Its energy hasn't been tested against measurement."], "values": {"unscreened_plasma_energy_of_free_electrons_eV": 2.82, "least_unscreened_plasma_energy_over_polarisations_eV": 2.71, "polarisation_of_plasmon_and_onset": "none, as they are those of the mean ε", "lowest_plasmon_eV": 16.42, "interband_onset_eV": null, "reflectance_percent": {"450 nm": 55, "550 nm": 57, "633 nm": 56, "650 nm": 56}, "permittivity_at_633_nm": {"ε1": 4.3, "ε2": 26}, "interband_ε2": {"0.5 eV": 49, "0.75 eV": 41, "1 eV": 41, "1.25 eV": 40, "1.5 eV": 32, "2 eV": 26, "3 eV": 18, "5 eV": 12}, "colour_CIELAB": {"L*": 80, "a*": 0, "b*": 1, "C*": 1}, "sunlight_absorbed_by_an_opaque_piece_percent": 42, "daylight_through_a_10_nm_film_percent": 18, "width_of_hyperbolic_range_eV": 0.0, "absorption_of_a_small_sphere_in_water_um2_per_um3": {"400 to 700 nm": 12, "700 to 1350 nm": 3.9}, "mean_interband_ε2_from_800_to_2500_nm": 40}, "structure": {"cell": {"a": 5.283, "c": 24.412}, "sites": [["Zr", "3a", 0, 0, 0], ["Zr", "6c", 0, 0, 0.1428], ["Cu", "6c", 0, 0, 0.3344], ["Al", "3b", 0, 0, 0.5], ["Al", "18h", 0.1639, 0.8361, 0.2534]], "relaxed_in": "r²SCAN", "starting_structure": "a calculated one from the Alexandria database"}, "ground_state": {"method": "r²SCAN", "program": "dft", "energy_above_hull_meV_per_atom": 39, "magnetic_order": "none"}, "notes_on_the_results": {"notes": ["The free electrons' plasma energy is 2.82 eV (2.9 across c and 2.7 along c). The mean ε₁ first rises through zero at 0.49 eV, but with an ε₂ of 56 that is too damped to count as a plasmon. The lowest zero that is sharp, or has little loss, is the plasmon at 16.42 eV.", "The mean ε₂ of the transitions between bands is already over 1 at 0.3 eV, the lowest energy that is looked at, so no onset is given. A clear window, in which it stays under 1 just above the plasmon, is looked for only where the plasmon lies under 5 eV.", "The absorption of a small sphere of it in water has no strong, clear peak between 0.5 and 5 eV, but rises to 45 μm² per μm³ by 5 eV. The sphere's plasmon needs ε₁ near −3.5 and a small ε₂.", "From 2.23 eV to 2.43 eV, ε₁ is negative for one polarisation and positive for another, and that is the widest of several such stretches. But to count as hyperbolic it has to be larger in size than ε₂ in both, and no such range is 0.05 eV wide. Within that stretch it comes nearest at 2.37 eV, where ε is −0.43 + 22i across c and 0.47 + 23i along c."]}, "run_times": {"this_property": ["r²SCAN single point with independent-particle optics (12 atoms, 320 k-points, 122 bands, k·p interpolation between the k-points): 71 s on 4 vCPUs (AMD EPYC)."]}}